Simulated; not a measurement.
{"fragment": "H", "formula": "H", "covered_by": "H*, 24 in the cell, or 17.7 a nm²", "face": "Mo₃Si(110)", "about": "Part of a network of reactions for the thermal atomic layer deposition of Mo3Si on itself. The slab was cut from the crystal at rev-vdW-DF2's lattice (a = 4.891 Å), and is 6.7 Å thick, with its lowest 44% of atoms held and Si outermost. In rev-vdW-DF2 it had the lowest surface energy of 15 endings of 5 low-index faces that aren't polar, each in its smallest cell, at chemical potentials midway between those of the film's equilibria with its two neighbouring solids. In rev-vdW-DF2's tests of this slab with Cl, CO and an adatom, a finer k-mesh than the energies' moved an energy of adsorption by up to 0.008 eV (0.5%), a wider cell (where the site was the same) by 0.005 eV (0.3%), and more held layers by 0.05 eV (3.1%), where the percentages are of those energies' mean size.", "method": "Plane-wave PAW DFT in our DFT code. rev-vdW-DF2 made the structures and vibrations, from starts that learned potentials proposed, and r²SCAN+rVV10, optB88-vdW and RPBE are single points on those structures. optB88-vdW is close kin to rev-vdW-DF2, so their agreement shows little. RPBE has no dispersion, so it binds large fragments too weakly, to the slab and to each other. A star marks what is adsorbed. Energies are electronic, with no zero-point energy unless they say so. PET-MAD ran with D3 dispersion. The slab is Mo48Si24, with its lowest 32 atoms held, in a cell of 1.35 nm² by 22.5 Å, with a dipole correction. Its k-mesh is 2×2 shifted for structures and 3×3 shifted for energies, which are extrapolated from a Gaussian smearing of 0.2 eV. Each energy had a search for lower electronic states. rev-vdW-DF2's also tested for a magnet, and the other methods have spin only where it found one. In a bond or a structure the slab's atoms are marked (s) and the layer's (l), and z is from the slab's highest atom under the layer alone. Atoms count as bonded within 1.22 times the sum of their covalent radii plus 0.1 Å, and hollows of different stacking aren't told apart. Wavenumbers are with the slab held still, so by the reduced mass the stretch of a bond to one of its atoms is too low, by up to about half where that atom is much the lighter. The layer is held still too, so the stretch of a heavy atom's bond to one of its light atoms can be several times too low. The layer's copies are spectators, and whatever the equation names is added to them. Every structure has that same count, which stay whole on the slab but are arranged anew, and its energy is taken against the layer alone, as its own search arranged it, which needn't be the lowest way. What is added can squeeze the spectators into the rest of a small cell, which can cost more than on a wide face at this coverage. Only a metal atom that is added, bare or in a complex, may bond to spectators, and not if one of its ligands is their like. Any other bond to one counts as another species, and so as another step. Whether such a layer would form, or last at a process's temperature, isn't tested here.", "the_layer_alone_in_rev-vdW-DF2": {"copies_by_their_bonds": {"H to 3 Mo": 8, "H to 1 Mo": 8, "H to 1 Si": 8}}, "known_errors": ["Against 9 binding energies of H, O and small molecules on Ru, Rh and Ir, derived from measurements, the mean absolute error was 0.33 eV (29% of the mean size) in rev-vdW-DF2, 0.49 (43%) in r²SCAN+rVV10, 0.33 (29%) in optB88-vdW and 0.29 (25%) in RPBE. In rev-vdW-DF2, all of them were too strong. RPBE's error is mostly that of NH₃ and two alkanes, which it binds too weakly or not at all. In rev-vdW-DF2, 7 differences between them of over 0.2 eV (0.61 on average) were 25% off, and 100% had the right sign. So rev-vdW-DF2 missed our pass mark (0.2 eV and 25%, with differences under 50% off and 85% right in sign). Trends between faces are barely tested. No measured case had a halogen, a precursor or a large ligand, or was on Mo or a compound.", "That check is of clean faces. Among spectators only two values were checked, water's binding among O on Ru and CO's barrier to burning among O on Rh (with 0.44 of a layer, against the measured 0.5), and the mean absolute error was 0.18 eV (20% of the mean size) in rev-vdW-DF2, 0.33 (37%) in r²SCAN+rVV10, 0.18 (21%) in optB88-vdW and 0.27 (30%) in RPBE. These are too few for a pass.", "A lower arrangement may exist. A fragment that is no step's reactant has seldom had such a start.", "Of 161 random states and tops on covered faces, a search twice as long from another seed found one lower by over 0.1 eV for 29 (18%), by 1.12 eV at most, and only a higher one for 25. It found one for 1 of the 2 that had none.", "In 14 random cases with no spin in the narrower cells, VASP's r²SCAN+rVV10 gave the saddles' heights over their two ends within 0.008 eV of this program's on average (1.0% of their mean size), and 0.04 eV at worst."], "search": "The learned potential PET-MAD relaxed 64 starts, and then 32 changes to the lowest. Some were set aside, as it bonded to a spectator (4 starts). Another learned potential relaxed the lowest again. DFT relaxed 5 of the proposed structures.", "reaction": "0.5 H2(g) → H*", "its_energy_eV": {"covered": {"rev-vdW-DF2": -0.01, "r²SCAN+rVV10": -0.07, "optB88-vdW": 0.07, "RPBE": 0.11, "range": "0.18 eV, of values near zero (0.14 eV without RPBE)", "signs": "differ"}, "clean": {"rev-vdW-DF2": -0.09, "r²SCAN+rVV10": -0.14, "optB88-vdW": -0.02, "RPBE": 0.07}}, "rise_from_the_clean_face_eV": {"rev-vdW-DF2": 0.08, "r²SCAN+rVV10": 0.08, "optB88-vdW": 0.09, "RPBE": 0.05, "range": "0.04 eV, of values near zero (0.01 eV without RPBE)", "signs": "agree"}, "in_rev-vdW-DF2": {"bonded": "H to 1 Si", "bonded_on_the_clean_face": "H to 3 Mo", "bonds_to_the_slab_Å": {"H1–Si(s)": [1.49]}, "bader_charge_e": -0.6, "work_function_eV": {"the_layer_alone": 5.19, "with_it": 5.21}, "wavenumbers_cm-1": "574 634 2091", "to_the_nearest_spectators_Å": ["H1–H(l) 2.41", "H1–H(l) 2.65", "H1–H(l) 2.76"], "structure_Å": "H1 0.00 0.00 1.35; Si(s) -0.37 -0.50 -0.01; H(l) -1.37 -1.89 0.74; H(l) 1.14 1.60 -0.42; H(l) 1.27 -2.40 0.84"}, "doubts": ["Some of these results are doubtful; see the notes after them."], "notes_on_the_results": {"doubts": ["In rev-vdW-DF2 2 of 5 starts of H* didn't stay as they were. The lowest of those bonded to a spectator, or changed or pushed off one, 0.29 eV below the given state, which may be short-lived."]}, "run_times": ["a search for a fragment's layers with the learned potential PET-MAD (104 atoms): 1,509 s on 16 vCPUs (AMD EPYC).", "anneals by molecular dynamics, and relaxations with a learned potential, and not DFT (96 atoms): 60 s on one shared H100.", "relaxations with a learned potential, and not DFT, 2 runs (96 to 97 atoms): 1 to 2 s each on one shared H100.", "rev-vdW-DF2 relaxation of a slab in our DFT code, 10 runs (96 to 97 atoms): 74 to 274 s each on 16 vCPUs (AMD EPYC, Intel Xeon).", "rev-vdW-DF2 single point on a slab in our DFT code, with a search for lower electronic states, 4 runs (96 to 97 atoms): 33 to 533 s each on 16 vCPUs (AMD EPYC, Intel Xeon).", "a search for a fragment's poses with the learned potential PET-MAD (73 atoms): 51 s on 16 vCPUs (AMD EPYC).", "a search for a fragment's poses among spectators with the learned potential PET-MAD (97 atoms): 357 s on 16 vCPUs (Intel Xeon).", "r²SCAN+rVV10 single point on a slab in our DFT code, with a search for lower electronic states, 2 runs (96 to 97 atoms): 184 to 399 s each on 16 vCPUs (AMD EPYC, Intel Xeon).", "optB88-vdW single point on a slab in our DFT code, with a search for lower electronic states, 2 runs (96 to 97 atoms): 63 to 84 s each on 16 vCPUs (AMD EPYC, Intel Xeon).", "RPBE single point on a slab in our DFT code, with a search for lower electronic states, 2 runs (96 to 97 atoms): 45 to 75 s each on 16 vCPUs (AMD EPYC, Intel Xeon).", "rev-vdW-DF2 force constants of an adsorbate by finite differences in our DFT code (97 atoms): 271 s on 16 vCPUs (Intel Xeon)."]}